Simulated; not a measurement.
{"formula": "C5H6F6O2", "space_group": "P1", "property": "relaxed structure and formation energy", "method": {"name": "r²SCAN+rVV10", "program": "dft", "known_error": "On molecular and organic crystals with hydrogen in our tests, none with a Hubbard U, it put 14 formation energies 0.1 eV per atom below their measured enthalpies, and made volumes 5% too small, on average. Its competing phases and elements may have used any of our builds. Put on one zero, their energies agreed within 0.13 meV per atom in nine of ten, but about one magnetic run in fifty ended in another state."}, "notes": ["The hull is built from a list of measured and predicted phases of these elements, in the same method. Most of those were relaxed by a learned potential and then loosely by DFT, which in a few left the potential's cell as it was.", "The formation energy leaves out zero-point energy, which matters with so much hydrogen.", "The cohesive energy is relative to free atoms, and not to free molecules.", "An organic compound can lie far above the hull and still keep, since its bonds change only over high barriers.", "The groups are judged by their atoms' distances, and leave out bonds to metals.", "A label such as C1 counts that element's sites, in the structure's order.", "The formation energy is relative to graphite, H₂ molecules, O₂ molecules and F₂ molecules.", "Our list of phases has no other structure of this formula, so none was compared.", "In a crystal of molecules, the gap in r²SCAN+rVV10 was typically 35 to 45% narrower than by G₀W₀ in our tests."], "values": {"formation_energy_eV_per_atom": -1.033, "energy_above_hull_meV_per_atom": 245, "cohesive_energy_eV_per_atom": 4.38, "band_gap_eV": 6.29, "gap_is_direct": true, "least_direct_gap_eV": 6.29, "density_g_per_cm3": 2.03, "volume_Å3_per_atom": 9.13, "magnetic_order": "none", "covalent_groups_of_non_metals_per_formula_unit": {"C5H6F6O2": 1}, "dimensions_of_bonding": 0, "is_polar": true, "nearest_neighbours_Å": {"H–O": 0.98, "C–H": 1.09, "C–F": 1.35}, "neighbours": {"C1, C2, C5, C6, C7 and C10": "2 F at 1.35 to 1.37 Å (107 to 108° apart) and 2 C at 1.52 to 1.55 Å", "C3, C4, C8 and C9": "2 H at 1.09 Å (109° apart), 1 O at 1.41 Å and 1 C at 1.52 Å (O–C–C 109 to 110°)", "H1, H5, H7 and H11": "1 O at 0.98 to 0.99 Å, facing 1 O at 1.68 to 1.71 Å (O–H···O 164 to 173°)", "H2, H3, H4, H6, H8, H9, H10 and H12": "1 C at 1.09 Å", "O1, O2, O3 and O4": "1 H at 0.98 to 0.99 Å and 1 C at 1.41 Å", "F1, F2, F3, F4, F5, F6, F7, F8, F9, F10, F11 and F12": "1 C at 1.35 to 1.37 Å"}, "lowest_mixture_of_other_formulas": [{"formula": "HF", "space_group": "Cmc2_1", "share_of_atoms": 0.632, "formation_energy_eV_per_atom": -1.678, "structure_is_from": "our own calculations"}, {"formula": "C", "share_of_atoms": 0.21}, {"formula": "CO2", "space_group": "Pa-3", "share_of_atoms": 0.158, "formation_energy_eV_per_atom": -1.384, "structure_is_from": "the Materials Project"}], "energy_above_that_mixture_meV_per_atom": 245}, "measured": ["Measured at 283 K: a = 4.921 Å, b = 6.871 Å, c = 11.314 Å, α = 81.97°, β = 85.84° and γ = 86.56° (Ha and Young, Acta Crystallographica C, 2009; COD 2017255). The relaxed volume is 8.1% smaller. In the measured cell, the relaxed fractional coordinates put every atom but H within 0.19 Å of its measured place, and every H within 0.30 Å. A measured place of H is often rough, above all where it was found with X-rays, which hardly see H and put it too near the atom that it is bonded to.", "Measured: volume 9.93 Å³/atom (283 K, diffraction).", "Measured: volume 9.79 Å³/atom (173 K, diffraction).", "Measured: volume 9.68 Å³/atom (173 K, diffraction)."], "structure": {"cell": {"a": 4.736, "b": 6.751, "c": 11.006, "alpha": 83.51, "beta": 83.92, "gamma": 85.21}, "sites": [["C", "1a", 0, 0, 0], ["C", "1a", 0.0258, 0.2279, 0.9832], ["C", "1a", 0.1834, 0.3009, 0.8611], ["C", "1a", 0.266, 0.2984, 0.356], ["C", "1a", 0.3863, 0.2328, 0.4779], ["C", "1a", 0.474, 0.0065, 0.4982], ["C", "1a", 0.5295, 0.92, 0.6303], ["C", "1a", 0.6755, 0.7101, 0.6372], ["C", "1a", 0.8005, 0.6944, 0.1282], ["C", "1a", 0.8788, 0.908, 0.1278], ["H", "1a", 0.0149, 0.5719, 0.8208], ["H", "1a", 0.0745, 0.2541, 0.7876], ["H", "1a", 0.072, 0.224, 0.353], ["H", "1a", 0.4, 0.232, 0.856], ["H", "1a", 0.3759, 0.571, 0.3124], ["H", "1a", 0.4222, 0.2544, 0.2819], ["H", "1a", 0.5123, 0.5964, 0.799], ["H", "1a", 0.5511, 0.6164, 0.5915], ["H", "1a", 0.6252, 0.6934, 0.0718], ["H", "1a", 0.8877, 0.7149, 0.5883], ["H", "1a", 0.8866, 0.5809, 0.2924], ["H", "1a", 0.9851, 0.6083, 0.0874], ["O", "1a", 0.1928, 0.5105, 0.8523], ["O", "1a", 0.2009, 0.5072, 0.3463], ["O", "1a", 0.7004, 0.6354, 0.7606], ["O", "1a", 0.7143, 0.6145, 0.2487], ["F", "1a", 0.0784, 0.9129, 0.2077], ["F", "1a", 0.1562, 0.2778, 0.0788], ["F", "1a", 0.1953, 0.2835, 0.5726], ["F", "1a", 0.2628, 0.9093, 0.9744], ["F", "1a", 0.2681, 0.904, 0.4625], ["F", "1a", 0.2737, 0.9158, 0.7002], ["F", "1a", 0.6228, 0.3329, 0.484], ["F", "1a", 0.6481, 0.0261, 0.1668], ["F", "1a", 0.6853, 0.0481, 0.6771], ["F", "1a", 0.7147, 0.971, 0.4233], ["F", "1a", 0.758, 0.3207, 0.9913], ["F", "1a", 0.8326, 0.9568, 0.9155]], "relaxed_in": "r²SCAN+rVV10", "before_relaxation": {"source": "a measured one from the Crystallography Open Database", "space_group": "P1", "cell": {"a": 4.921, "b": 6.871, "c": 11.314, "alpha": 81.97, "beta": 85.84, "gamma": 86.56}, "sites": [["C", "1a", 0, 0, 0], ["C", "1a", 0.0369, 0.2206, 0.9763], ["C", "1a", 0.1755, 0.2887, 0.8557], ["C", "1a", 0.3064, 0.2869, 0.3523], ["C", "1a", 0.4102, 0.2231, 0.475], ["C", "1a", 0.491, 0.0043, 0.4987], ["C", "1a", 0.5441, 0.9116, 0.6266], ["C", "1a", 0.6724, 0.7061, 0.6351], ["C", "1a", 0.8231, 0.6982, 0.1312], ["C", "1a", 0.9003, 0.9076, 0.1264], ["H", "1a", 0.0466, 0.549, 0.8223], ["H", "1a", 0.0722, 0.2513, 0.7933], ["H", "1a", 0.1427, 0.2191, 0.3443], ["H", "1a", 0.3566, 0.2255, 0.8498], ["H", "1a", 0.391, 0.5493, 0.3247], ["H", "1a", 0.4431, 0.2525, 0.2914], ["H", "1a", 0.5497, 0.6049, 0.7892], ["H", "1a", 0.5596, 0.6235, 0.5983], ["H", "1a", 0.6699, 0.6935, 0.0826], ["H", "1a", 0.8502, 0.7086, 0.5921], ["H", "1a", 0.8895, 0.5715, 0.2832], ["H", "1a", 0.9752, 0.6206, 0.0994], ["O", "1a", 0.1947, 0.4957, 0.8397], ["O", "1a", 0.2479, 0.4922, 0.3358], ["O", "1a", 0.7008, 0.6264, 0.756], ["O", "1a", 0.752, 0.6188, 0.251], ["F", "1a", 0.1034, 0.9137, 0.1991], ["F", "1a", 0.1809, 0.2715, 0.0648], ["F", "1a", 0.2226, 0.2688, 0.5609], ["F", "1a", 0.242, 0.9066, 0.9721], ["F", "1a", 0.292, 0.9032, 0.4627], ["F", "1a", 0.3029, 0.9109, 0.6932], ["F", "1a", 0.6326, 0.3228, 0.486], ["F", "1a", 0.6901, 0.0219, 0.1642], ["F", "1a", 0.7028, 0.0321, 0.6724], ["F", "1a", 0.7178, 0.9708, 0.4289], ["F", "1a", 0.7895, 0.3153, 0.9865], ["F", "1a", 0.824, 0.9593, 0.9225]]}}, "notes_on_the_results": {"notes": ["DFT reaches this structure both by itself and after a learned potential has taken the relaxation's first steps. No distortion of lower symmetry was looked for, except any that an order of spins or orbitals brings, so the crystal may be unstable against one.", "Its volume ends 8% smaller than in the measured structure from which it began. The calculation leaves out thermal and zero-point expansion.", "The strongest bonds, judged by their lengths, form separate C₅H₆O₂F₆ groups, and the shortest contact between those is H–O at 1.68 Å. Between atoms other than H it is O–O at 2.66 Å.", "The relaxed crystal is itself among the listed phases, and the Materials Project or the COD lists a sample in its space group.", "No moments survive from a start with parallel spins.", "The band gap is direct, at Γ."]}, "run_times": {"relaxation_and_ground_state": ["The learned potential PET-MAD, first guess at the structure, which DFT may not use (38 atoms): 27 s on 4 vCPUs (Intel Xeon).", "r²SCAN+rVV10 single point, 2 runs (38 atoms, 24 k-points, spin-polarised): 10 to 18 s each on 16 vCPUs (Intel Xeon).", "r²SCAN+rVV10 relaxation, 4 runs (38 atoms): from 15 s (16 k-points, 7 steps) to 30 s (24 k-points, 11 steps) on 16 vCPUs (Intel Xeon), summing to 90 s.", "r²SCAN+rVV10 single point with band energies, 2 runs (38 atoms, 30 k-points): 11 s (bands at 7 k-points) and 17 s (bands at 130 k-points) on 16 vCPUs.", "Together these used 41 vCPU-minutes."]}}